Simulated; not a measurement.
{"material": "amorphous SiO₂", "defect": "Al in place of Si", "method": "These results are calculated by density functional theory, in the hybrid HSE06 unless a key names another functional. The film is modelled by 6 periodic cells, with no surface, which were chosen from 12 for a low energy, a wide gap and few dangling bonds. First the learned potential PET-MAD-S 1.6 quenched them from the melt at about 80 K/ps, with springs to keep hot anions from pairing. r²SCAN then aged each by keeping whichever of over 100 local disturbances lowered it, and r²SCAN+rVV10 relaxed it to zero stress. Plain r²SCAN then relaxed its atoms once more. Each site is a random Si atom of a cell. The film only relaxes about the defect, and isn't melted or annealed with it, so an impurity that was there during growth may be bonded otherwise. Our plane-wave PAW DFT code relaxed each charge at fixed volume and spin, first in r²SCAN (500 eV) from distorted starts and from the neighbouring charges' structures, and then in HSE06 (450 eV) from the best of those, at the k-point (¼, ¼, ¼), with Γ too for the band edges. Spin–orbit coupling and zero-point motion are left out. Charged cells have Kumagai and Oba's correction, and vertical levels that of Gake et al., both in our own code, with the film's dielectric constants from perturbation theory in r²SCAN, at Γ in one to three of its cells.", "known_error": "In our tests, mostly on vacancies, H and main-group guests in oxides and nitrides, a site's thermodynamic level in HSE06 moved by 0.05 eV in VASP at the same structures (root mean square), by 0.2 in a cell four times as large, and by 0.2 with 60% more starts, which moved a mean of six sites by 0.1. Most hardly moved, and a few by 1 eV or more. Those starts moved HSE06's vertical levels by 0.4 eV, and formation energies in both HSE06 and r²SCAN by 0.2, apart from two sites in Si₃N₄. Where we compared them, HSE06's gaps of such cells lay from about 1.5 eV under measured ones (SiO₂ and AlN) to about 1 over (Nb₂O₅), so whether a level near an edge is in a real film's gap isn't settled.", "check_against_measurements": "In HSE06, eleven vertical levels in amorphous oxides were 0.9 eV from measured absorption, photoemission and detrapping energies (root mean square), which misses our bar of 0.6, though an absorption also has the attraction that these leave out. The error in a change was 1.2 eV, against 2.1 for predicting none. HSE06's thermodynamic levels in two silicate glasses failed against redox potentials in melts: under 80% of pairs were in order, and changes were worse than predicting none. A melt compensates each charge and these cells don't, and the errors follow the defect's charge, by about 1 eV for each unit.", "warnings": ["Some of these results are doubtful; see the notes after them."], "definitions": "A level is the Fermi level at which two relaxed charges are equal in energy, whatever barrier lies between them. A vertical level keeps the atoms of its first charge, and has no attraction between electron and hole. Each method's edges are its own highest filled and lowest empty levels of the same cell with nothing added. They can be tail states, and they and the film's own traps can lie on the miscoordinated atoms that a fast quench leaves. U is the level at which a charge gains an electron less that at which it loses one. It is given only at sites where every carrier is on or beside the defect, and the spin on the Al changes in both steps with no bond between anions made or broken, so its mean needn't be the difference of the mean levels. A carrier counts as spread if under about half of it lies in a sphere of 15 atoms' volume. So small a cell can't hold a shallow, hydrogen-like state. A state with no unpaired electron is spin-restricted. Each method has its own state of each charge, which is the lowest that it found, except that one with a spread carrier has to be 0.7 eV lower to count, and one with a carrier trapped elsewhere 0.5 eV. Charges that weren't tried can be lower, as the film itself can trap further carriers. A bond is any contact within 0.45 Å of the covalent radii's sum that no third atom bridges at over 80°. Formation energies have the Fermi level at the method's own valence edge, and exchange atoms with fcc Al and Si. They leave out what the glass itself gained, where undoing the defect shows a gain. If the Al held all the change, its formal valence would be the charge plus 4. An atom's spin or share is that in its Voronoi cell.", "charges_tried": ["0", "−1"], "site": "3 of 6", "place_angstrom": [1.47, 5.98, 2.95], "bonds_of_the_Si_that_was_there_in_r2scan": "O at 1.60, O at 1.61, O at 1.62, O at 1.62 Å", "the_host_cells_atoms_by_number_of_bonds_in_r2scan": {"O": {"2": 72}, "Si": {"4": 36}}, "structure_before_relaxing_made_from_the_r2scan_host": {"lattice_angstrom": [[11.573, 0.278, -0.173], [0.278, 11.647, -0.398], [-0.173, -0.398, 12.012]], "positions_angstrom": {"O1": [11.55, 1.8, 0.83], "O2": [6.22, 11.76, 7.34], "O3": [9.06, 4.94, 7.55], "O4": [9.46, 1.67, 4.5], "O5": [2.82, 9.29, 10.07], "O6": [7.83, 0.16, 9.58], "O7": [5.97, 9.45, 3.18], "O8": [5.04, 8.09, 9.3], "O9": [9.36, 8.62, 0.98], "O10": [10.92, 0.62, 6.37], "O11": [7.13, 5.08, 9.16], "O12": [0.29, 8.32, 0.13], "O13": [6.18, 2.17, 6.28], "O14": [11.46, 4.52, 8.47], "O15": [6.84, 6.25, 6.73], "O16": [9.42, 6.23, 2.07], "O17": [9.95, 2.42, 8.13], "O18": [7.97, 3.73, 5.26], "O19": [4.25, 6.67, 6.3], "O20": [4.4, 7.66, 2.12], "O21": [3.64, 11.32, 11.55], "O22": [7.16, 9.54, 8.37], "O23": [1.06, 10.72, 11.32], "O24": [9.03, 8.34, 3.58], "O25": [0.81, 1.28, 8.5], "O26": [10.84, 4.31, 1.14], "O27": [2.21, 3.88, 9.85], "O28": [11.27, 8.5, 5.04], "O29": [9.69, 3.98, 3.41], "O30": [7.28, 8.12, 10.61], "O31": [9.84, 0.25, 11.17], "O32": [7.1, 7.46, 2.0], "O33": [9.38, 9.54, 9.69], "O34": [6.67, 11.41, 4.75], "O35": [1.03, 6.26, 1.43], "O36": [5.77, 2.05, 1.22], "O37": [2.91, 9.65, 0.79], "O38": [0.55, 5.64, 10.83], "O39": [10.62, 11.47, 8.32], "O40": [3.7, 2.53, 2.79], "O41": [3.81, 9.52, 7.5], "O42": [4.88, 0.26, 3.14], "O43": [10.87, 10.9, 0.81], "O44": [11.3, 9.16, 2.58], "O45": [2.97, 0.24, 9.46], "O46": [2.83, 4.79, 7.46], "O47": [3.2, 2.32, 7.94], "O48": [2.83, 7.27, -0.07], "O49": [8.33, 0.5, 6.56], "O50": [5.54, 6.06, 10.92], "O51": [5.14, 8.74, -0.09], "O52": [2.07, 9.24, 5.57], "O53": [10.55, 3.68, 5.95], "O54": [6.18, 2.53, 3.71], "O55": [4.28, 10.4, 4.9], "O56": [2.76, 7.27, 8.41], "O57": [4.34, 1.89, 10.96], "O58": [8.51, 7.28, 8.47], "O59": [1.81, 7.33, 3.75], "O60": [1.57, 6.69, 6.22], "O61": [5.64, 11.17, 9.85], "O62": [9.91, 10.68, 4.3], "O63": [0.06, 3.0, 11.02], "O64": [4.72, 4.18, 9.17], "O65": [2.75, 4.99, 2.92], "O66": [5.87, 7.0, 4.3], "O67": [11.7, 5.56, 3.37], "O68": [1.82, 3.33, 1.11], "O69": [5.49, 4.56, 5.28], "O70": [2.43, 0.01, 6.89], "O71": [6.23, 3.59, 11.29], "O72": [4.28, 4.17, 0.85], "Si73": [10.28, 3.91, 7.55], "Si74": [9.55, 11.15, 9.48], "Si75": [2.54, 10.13, 11.44], "Si76": [1.23, 6.99, 0.02], "Si77": [10.85, 9.31, 1.02], "Si78": [2.36, 0.97, 8.18], "Si79": [3.82, 8.29, 0.74], "Si80": [5.73, 7.65, 10.69], "Si81": [1.28, 7.89, 5.18], "Si82": [9.57, 0.42, 5.51], "Si83": [10.37, 9.19, 3.91], "Si84": [8.11, 8.6, 9.3], "Si85": [7.85, 5.89, 7.96], "Si86": [3.59, 8.6, 8.82], "Si87": [5.63, 6.13, 5.65], "Si88": [6.75, 11.07, 8.69], "Si89": [8.7, 7.67, 2.13], "Si90": [5.91, 4.7, 10.13], "Si91": [0.65, 4.19, 10.08], "Si92": [2.87, 6.34, 7.09], "Si93": [5.47, 10.8, 3.89], "Si94": [10.89, 1.11, 7.92], "Si95": [5.82, 7.87, 2.92], "Si96": [3.24, 10.19, 6.12], "Si97": [6.72, 0.65, 6.44], "Si98": [4.03, 0.35, 10.66], "Si99": [0.32, 3.05, 0.6], "Si100": [9.45, 3.27, 4.8], "Si101": [10.43, 5.05, 2.49], "Si102": [5.29, 3.13, 0.09], "Si103": [3.26, 3.78, 8.63], "Si104": [3.12, 3.77, 1.92], "Si105": [5.14, 1.8, 2.71], "Si106": [6.44, 3.27, 5.12], "Si107": [11.2, 0.36, 0.21], "Al108": [1.47, 5.98, 2.95]}}, "gap_in_hse06_ev": 7.48, "gap_in_r2scan_ev": 6.37, "levels": [{"charges": "0/−1", "above_valence_edge_in_hse06_ev": 1.65, "below_conduction_edge_in_hse06_ev": 5.83, "above_valence_edge_in_r2scan_ev": 0.99, "notes_on_hse06": ["Here the spin changes on the atoms beside the Al, and hardly on the Al itself."]}], "vertical_levels": [{"from_charge": "0", "to_charge": "−1", "above_valence_edge_in_hse06_ev": 3.51, "below_conduction_edge_in_hse06_ev": 3.97}, {"from_charge": "−1", "to_charge": "0", "above_valence_edge_in_hse06_ev": 0.59, "below_conduction_edge_in_hse06_ev": 6.89}], "states_in_hse06": [{"charge": "0", "unpaired_electrons": 1, "carriers": "on or beside the defect", "lowest_of_the_charges_tried_at_fermi_levels": "below 1.65 eV", "formation_energy_in_r2scan_ev": 2.74, "bonds_of_the_added_Al": "O at 1.70, O at 1.70, O at 1.74, O at 1.79 Å", "atoms_with_most_spin": [{"atom": "O67", "spin": 0.52, "from_the_added_atom_angstrom": 1.8, "bonds": "Si at 1.64, Al at 1.79 Å"}, {"atom": "O35", "spin": 0.4, "from_the_added_atom_angstrom": 1.7, "bonds": "Si at 1.62, Al at 1.74 Å"}], "other_minima": [{"uncorrected_energy_over_this_in_hse06_ev": 0.21, "unpaired_electrons": 1}], "unpaired_electrons_tried_in_either_method": [1], "starts": {"HSE06": 3, "r²SCAN": 9}, "largest_force_ev_per_angstrom": 0.041, "relaxed_positions_of_atoms_that_moved_over_0.15_angstrom": {"O16": [9.25, 6.16, 1.97], "O18": [8.01, 3.77, 5.1], "O29": [9.94, 4.03, 3.43], "O35": [1.2, 6.19, 1.43], "O40": [3.68, 2.39, 2.74], "O52": [1.97, 9.35, 5.82], "O59": [1.97, 7.6, 3.85], "O65": [2.93, 4.87, 3.07], "O67": [11.63, 5.89, 3.07], "Si101": [10.38, 5.1, 2.36], "Al108": [1.77, 6.11, 3.07]}}, {"charge": "−1", "unpaired_electrons": 0, "lowest_of_the_charges_tried_at_fermi_levels": "above 1.65 eV", "formation_energy_in_r2scan_ev": 3.73, "correction_included_in_hse06_ev": 0.44, "bonds_of_the_added_Al": "O at 1.73, O at 1.73, O at 1.73, O at 1.74 Å", "unpaired_electrons_tried_in_either_method": [0], "starts": {"HSE06": 1, "r²SCAN": 7}, "largest_force_ev_per_angstrom": 0.02, "relaxed_positions_of_atoms_that_moved_over_0.15_angstrom": {"O13": [6.05, 2.12, 6.23], "O18": [7.94, 3.62, 5.37], "O26": [10.84, 4.21, 1.29], "O29": [9.51, 4.12, 3.46], "O52": [2.02, 9.31, 5.72], "O59": [1.87, 7.51, 3.78], "O67": [11.61, 5.61, 3.48]}}], "notes_on_the_results": {"warnings": ["HSE06 often shares a hole between two O in silica, as at five of our six sites of Al there, where spin resonance finds it on one."]}}